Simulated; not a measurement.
{"formula": "Mg2IrSi2", "space_group": "P4/mbm", "property": "Mössbauer parameters", "of": {"nucleus": "193Ir"}, "method": {"name": "r²SCAN", "program": "dft", "known_error": "These runs use's own PAW data, which differ from the ground state's."}, "notes": ["Spin–orbit coupling is left out, which can move the gradients at and beside Ir. In our tests it moved some heavy elements' by next to nothing, and Bi's in Bi₂Se₃ by over half.", "The line was fitted to shifts from −2.26 to +0.26 mm/s, so one outside that range may be further off."], "values": {"sites": {"Ir": {"isomer_shift_mm_per_s": 0.3, "quadrupole_splitting_mm_per_s": 6.22, "Vzz_1e21_V_per_m2": 40.4, "asymmetry": 0, "Vzz_axis": "along c"}}}, "structure": {"cell": {"a": 6.217, "c": 4.158}, "sites": [["Mg", "4g", 0.1778, 0.6778, 0], ["Ir", "2b", 0, 0, 0.5], ["Si", "4h", 0.3667, 0.8667, 0.5]], "relaxed_in": "r²SCAN", "starting_structure": "a calculated one from the Open Quantum Materials Database"}, "ground_state": {"method": "r²SCAN", "program": "dft", "energy_above_hull_meV_per_atom": 9, "magnetic_order": "none"}, "notes_on_the_results": {"notes": ["The parameters are for atoms at rest. Velocities are for the γ ray of 73 keV. The splitting has the sign of eQVzz, for the ground level's tabulated quadrupole moment Q of +751 mb (Stone, IAEA, INDC(NDS)-0833, 2021).", "By Löwdin's projections in the DFT code, Ir's d orbitals hold 8.31 electrons, and dxy + dx²−y² − (dxz + dyz)/2 − dz² is −0.30, with z along the axis of Vzz. These counts move charge from anions to cations, so they compare only between sites with like neighbours, and to about 0.03 electron. A positive imbalance makes Vzz more positive, but uneven p orbitals, which aren't counted, often outweigh it.", "The isomer shift is against Ir metal, from the density at the nucleus by a straight line that is fitted to the measured shifts of 7 sites. So few sites make the known error itself unsure, and five of them are complex ions, which we calculated in salts of our own choice."]}, "run_times": {"this_property": ["r²SCAN single point with electric field gradients (10 atoms, 2,420 k-points): 83 s on 4 vCPUs (Intel Xeon).", "r²SCAN single point with electric field gradients on a coarser k-mesh as a check (10 atoms, 1,152 k-points): 29 s on 4 vCPUs (Intel Xeon).", "r²SCAN single point (10 atoms, 512 k-points): 17 s on 4 vCPUs (AMD EPYC).", "Together these used 8.6 vCPU-minutes."]}}